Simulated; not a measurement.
{"formula": "Ti6Ir5Cu", "space_group": "Cmmm", "property": "electric field gradients and quadrupole couplings", "method": {"name": "r²SCAN", "program": "dft", "known_error": "These runs use's own PAW data, which differ from the ground state's."}, "notes": ["The gradients are for atoms at rest. Vzz is the tensor's principal value of largest size. A coupling is the size of eQVzz/h, for the isotope's tabulated quadrupole moment Q (Stone, IAEA, INDC(NDS)-0833, 2021). A site's number counts its element's sites in the structure's order.", "Spin–orbit coupling is left out, which can move the gradients at and beside Ir. In our tests it moved some heavy elements' by next to nothing, and Bi's in Bi₂Se₃ by over half."], "caution": "Some of these results are doubtful; see the notes after them.", "values": {"sites": {"Ti1": {"Vzz_1e21_V_per_m2": -1.17, "asymmetry": 0.68, "isotope": "49Ti", "quadrupole_coupling_size_MHz": 6.98, "highest_NQR_line_MHz": 1.42}, "Ti2": {"Vzz_1e21_V_per_m2": 0.75, "asymmetry": 0.77, "isotope": "49Ti", "quadrupole_coupling_size_MHz": 4.48, "highest_NQR_line_MHz": 0.901}, "Ir1": {"Vzz_1e21_V_per_m2": -5.07, "asymmetry": 0.24, "Vzz_axis": "along c", "isotope": "191Ir", "quadrupole_coupling_size_MHz": 100, "highest_NQR_line_MHz": 50.5}, "Ir2": {"Vzz_1e21_V_per_m2": 12.0, "asymmetry": 0.06, "Vzz_axis": "along c", "isotope": "191Ir", "quadrupole_coupling_size_MHz": 237, "highest_NQR_line_MHz": 118}, "Ir3": {"Vzz_1e21_V_per_m2": 6.99, "asymmetry": 0.23, "Vzz_axis": "along c", "isotope": "191Ir", "quadrupole_coupling_size_MHz": 138, "highest_NQR_line_MHz": 69.6}, "Cu": {"Vzz_1e21_V_per_m2": 3.66, "asymmetry": 0.1, "isotope": "63Cu", "quadrupole_coupling_size_MHz": 19.4, "highest_NQR_line_MHz": 9.74}}}, "structure": {"cell": {"a": 4.165, "b": 12.491, "c": 6.8}, "sites": [["Ti", "4k", 0, 0, 0.2536], ["Ti", "8n", 0, 0.3341, 0.2502], ["Ir", "2b", 0.5, 0, 0], ["Ir", "4i", 0, 0.168, 0], ["Ir", "4j", 0, 0.1636, 0.5], ["Cu", "2c", 0.5, 0, 0.5]], "relaxed_in": "r²SCAN", "starting_structure": "a calculated one from the Alexandria database"}, "ground_state": {"method": "r²SCAN", "program": "dft", "energy_above_hull_meV_per_atom": 22, "magnetic_order": "none"}, "notes_on_the_results": {"notes": ["By Löwdin's projections in the DFT code, Ir1's d orbitals hold 7.96 electrons, and dxy + dx²−y² − (dxz + dyz)/2 − dz² is −0.01, with z along the axis of Vzz; Ir2's d orbitals hold 8.02 electrons, and dxy + dx²−y² − (dxz + dyz)/2 − dz² is −0.08, with z along the axis of Vzz; Ir3's d orbitals hold 8.01 electrons, and dxy + dx²−y² − (dxz + dyz)/2 − dz² is −0.09, with z along the axis of Vzz. These counts move charge from anions to cations, so they compare only between sites with like neighbours, and to about 0.03 electron. A positive imbalance makes Vzz more positive, but uneven p orbitals, which aren't counted, often outweigh it.", "The gradient at Ir1, Ir2 and Ir3 is less sure than the known error says.", "At Ti1, Ti2 and Cu, a coarser mesh of k-points may change the gradient by up to a quarter, or by 0.04 × 10²¹ V/m² where it is small."]}, "run_times": {"this_property": ["r²SCAN single point with electric field gradients (12 atoms, 1,050 k-points): 73 s on 4 vCPUs (Intel Xeon).", "r²SCAN single point with electric field gradients on a coarser k-mesh as a check (12 atoms, 480 k-points): 36 s on 4 vCPUs (Intel Xeon).", "r²SCAN single point (12 atoms, 480 k-points): 52 s on 4 vCPUs (AMD EPYC).", "Together these used 11 vCPU-minutes."]}}